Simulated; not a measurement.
{"formula": "HfRhBi", "space_group": "F-43m", "property": "orbital make-up of the electronic states", "method": {"name": "r²SCAN, with Löwdin's projections of the states", "program": "our DFT code", "known_error": "In our tests on 61 crystals, our DFT code and VASP agreed within 0.05 eV on a centre and 1 point on a share nine times in ten, but another choice of orbitals often changes a share by 10 to 60% of itself, and typically moves a centre by 0.1 eV, or by 0.3 for an early metal's d and 0.7 for a metal's p."}, "notes": ["Our DFT code projects the states on free atoms' orbitals, made orthogonal by Löwdin's method, and our own script averages over energy, so counts and shares are approximate.", "A shell's centre is the mean energy of the middle 80% of its filled states, over all its element's atoms, and its marks are the means around their 10% and 90% points. Its count includes its share of the bonds, so a formally empty shell has one too.", "Energies are from the valence-band top, and states are counted down to −12 eV, or −17 for Hf 5d, Bi 6s and Bi 6p. A shell may have gaps between its marks, so its centre is a mean and needn't be a level. Weight in a distant band can pull a mark far out, and the centre too.", "The shares of the highest filled and the lowest empty state are means over any states that are degenerate with them. Those within 0.3 eV can differ, since a flatter band nearby can outweigh that state.", "These states are calculated without spin–orbit coupling, which would split Bi 6p and Hf 5d, and could mix or swap the make-up of the band edges.", "The remaining notes are on the crystal's structure and ground state.", "The ground state's two gaps alone don't show whether spin–orbit coupling has inverted the bands.", "Without spin–orbit coupling, the gap in r²SCAN of a compound of Pb, Bi or Po can be far wider than the real one, as it is in PbTe and Bi₂Te₃."], "caution": "Some of these results are doubtful; see the notes after them.", "structure": {"cell": {"a": 6.379}, "sites": [["Hf", "4a", 0, 0, 0], ["Rh", "4c", 0.25, 0.25, 0.25], ["Bi", "4b", 0.5, 0.5, 0.5]], "relaxed_in": "r²SCAN", "starting_structure": "a calculated one, made by putting other elements into a structure from the Materials Project or the Crystallography Open Database and relaxing it with the learned potential PET-OMat"}, "values": {"filled_shells": {"Hf 5d": {"electrons_per_atom": 2.9, "centre_eV": -2.38, "lower_mark_eV": -6.3, "upper_mark_eV": -0.6}, "Rh 4d": {"electrons_per_atom": 8.4, "centre_eV": -2.89, "lower_mark_eV": -4.4, "upper_mark_eV": -1.4}, "Bi 6s": {"electrons_per_atom": 1.6, "centre_eV": -11.69, "lower_mark_eV": -12.2, "upper_mark_eV": -8.4}, "Bi 6p": {"electrons_per_atom": 3.5, "centre_eV": -3.51, "lower_mark_eV": -5.5, "upper_mark_eV": -1.0}}, "shares_within_0.3_eV_of_the_valence_band_top_percent": {"Hf 5d": 77, "Bi 6p": 14, "Rh 4d": 4, "the rest": 5}, "shares_within_0.3_eV_of_the_conduction_band_bottom_percent": {"Bi 6s": 35, "Hf 5d": 17, "Rh 4d": 6, "the rest": 42}, "shares_of_the_highest_filled_state_percent": {"Hf 5d": 86, "Bi 6p": 8, "the rest": 5}, "shares_of_the_lowest_empty_state_percent": {"Bi 6s": 47, "the rest": 53}}, "ground_state": {"method": "r²SCAN", "program": "our DFT code", "energy_above_hull_meV_per_atom": 0, "magnetic_order": "none"}, "notes_on_the_results": {"notes": ["The rest of the states lies in shells that aren't named, such as most elements' outer s, or in no orbital, as between the atoms. At the conduction-band bottom it is so large that the named shells are a poor description. Most metals' empty p shells aren't projected on, so their neighbours' counts and shares take in part of that weight."]}, "run_times": {"this_property": ["Our DFT code, r²SCAN single point with density of states (3 atoms, 8×8×8 k-mesh, 15×15×15 k-mesh for the density of states): 11 s on 4 vCPUs (AMD EPYC)."]}}